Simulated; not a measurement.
{"subject": "Diffusion of one Cu adatom at a B step (with a triangular microfacet), with Sb in every second site of its edge, of Cu(111)", "series": ["Cu adatoms at a B step (with a triangular microfacet) of Cu(111), with a solute in its edge, in which the solute changes"], "substrate": "The cell has Cu₉₄Sb₂ and one adatom, in 10.07 × 11.81 Å at 90°, and is 24.2 Å high. It was cut from the fcc crystal (a = 3.561 Å in r²SCAN+rVV10), with close-packed rows along x, and its lowest 48 atoms are held. The slab is the vicinal (3 3 2) face, whose straight steps have no kinks and lie only five or six rows apart. The added element's arrangement is a chosen model, and wasn't compared with others, such as mixed, clustered or misfitted ones. The clean slab was relaxed in each semilocal method, also from one random shake, which found nothing lower by over 0.02 eV. No other reconstruction was tried, whatever the real face does.", "method": {"r²SCAN+rVV10": "Plane-wave PAW in the DFT code, with a cutoff of 450 eV (the middle of a smooth one), 3 × 3 k-points centred on Γ, Gaussian smearing of 0.15 eV extrapolated to zero, and a dipole correction. Sites and saddles were run without spin, unless a test of each found a lower magnetic state. Each site and saddle is converged to 0.03 eV/Å on DFT's own forces, and each saddle's DFT curvature along its path is negative or nearly zero, unless a doubt says otherwise. Forces had an SCF tolerance of 1e-6 eV an atom, which is looser than the default. Each energy had the default, and the program's search for lower electronic states.", "PBEsol": "Converged in the same way at its own lattice constant (+0.1%), with a cutoff of 420 eV. Its points began at r²SCAN+rVV10's, and it had no search of its own for other sites or paths.", "RPBE": "Converged in the same way at its own lattice constant (+3.2%), with a cutoff of 420 eV. Its points began at r²SCAN+rVV10's, and it had no search of its own for other sites or paths.", "search": "The learned potential PET-MAD-S v1.6.0, corrected to this case's 37 r²SCAN+rVV10 points, proposed the structures. From 24 unlike places it found 7 sites and traced 9 paths between sites, and 3 exchanges with one surface atom, of which DFT followed the lowest if it came within about 0.6 eV of the hops. Every energy here is DFT's, but which sites a saddle joins, and the stability of each point in other directions, rest on that corrected potential.", "left_out": "The energies have no zero-point or thermal part, and no spin–orbit coupling. The cell is neutral, and the surface has no defects but those named."}, "known_errors": ["Against 5 measured barriers along steps, r²SCAN+rVV10's median error is 35% (0.27 eV), and against 10 measured Ehrlich–Schwoebel barriers it is 0.15 eV (120% of their mean size), with 0.68 eV the worst. PBEsol's are 39% and 136%, and RPBE's 30% and 98%. Always guessing the median measured value would err by 18% and 0.05 eV (44%), so both miss our marks. It was noticed afterwards that one measured descent probably counts from a trap at the step's brink. Counted so, r²SCAN+rVV10's median error falls to 0.10 eV (85%), which still misses. Real steps have kinks, at which descent can be easier. On flat faces, mostly of metals, r²SCAN+rVV10's barriers have a median error of 26% against 87 measurements, which misses our mark of 20%.", "Against 26 measured adsorption energies of metal atoms, nearly all on metals, r²SCAN+rVV10's median error is 26% (0.53 eV; always guessing the measured median gives 15%), and it binds too strongly in 21. That misses our mark of 10%.", "A harder search from other starts, begun on another potential, was made for 7 random cases of this sort (1 slower one had not ended, and may do worse). It changed none of 27 barriers by over 0.03 eV, and 1 more had a value in only one of the searches. Rearranged structures are only met by chance, and it met one over 0.1 eV below the usual search's lowest in none of those cases.", "In 4 random cases at steps, one more layer with a finer k-mesh and more vacuum changed barriers by a mean of 0.02 eV (4% of their mean size) and at most 0.05 eV, and adsorption energies by a mean of 0.01 eV (1% or less of their mean size) and at most 0.01 eV. It changed one case's Ehrlich–Schwoebel barriers by more, from +0.09 to -0.06 eV by a hop, and from -0.07 to -0.16 by exchange. Wider terraces weren't tried. "], "meanings": "An adsorption energy is from the clean slab and the free atom, and is negative where the atom binds. The terrace's hop runs along the step, between the first and second rows behind the edge's own. A barrier for descending counts from the lowest site at the brink, or from the terrace's if the brink has none. An Ehrlich–Schwoebel barrier is the descent's saddle less that of the terrace's hop. In an exchange the adatom takes the place of an atom of the edge, and pushes it out to the step's foot. Exchange on the terrace and along the foot isn't covered, though on some (100) faces it is the terrace's easier move.", "doubts": ["Some of these results are doubtful; see the notes after them."], "energies_eV": {"barrier for hopping on the terrace": {"r²SCAN+rVV10": 0.093, "PBEsol": 0.085, "RPBE": 0.084}, "barrier for hopping along the step's foot": {"r²SCAN+rVV10": 0.309, "PBEsol": 0.293, "RPBE": 0.261}, "barrier for descending by a hop": {"r²SCAN+rVV10": 1.014, "PBEsol": 0.946, "RPBE": 0.783}, "Ehrlich–Schwoebel barrier, by a hop": {"r²SCAN+rVV10": 0.92, "PBEsol": 0.861, "RPBE": 0.699}, "barrier for descending by exchange": {"r²SCAN+rVV10": 0.317, "PBEsol": 0.264, "RPBE": 0.285}, "Ehrlich–Schwoebel barrier, by exchange": {"r²SCAN+rVV10": 0.223, "PBEsol": 0.179, "RPBE": 0.201}, "energy at the step's foot, from the terrace": {"r²SCAN+rVV10": -0.487, "PBEsol": -0.501, "RPBE": -0.328}, "adsorption energy at the step's foot": {"r²SCAN+rVV10": -3.618, "PBEsol": -3.567, "RPBE": -2.612}, "adsorption energy in the rearranged structure": {"r²SCAN+rVV10": -3.859}}, "agreement_between_methods": ["The barrier for hopping along the step's foot spans 0.048 eV among these 3 methods, or 17% of their mean size.", "The adsorption energy at the step's foot spans 1.006 eV among these 3 methods, or 31% of their mean size.", "Of descent by a hop and descent by exchange, descent by exchange is lower in r²SCAN+rVV10, PBEsol and RPBE.", "They agree on the sign of each energy that more than one of them gives."], "sites_and_saddles_in_r²SCAN+rVV10": {"terrace site": {"nearest_neighbours_A": "1 Cu at 2.33, 1 Cu at 2.34, 1 Cu at 2.40", "distance_beyond_the_edge's_row_A": -3.77, "height_over_the_edge's_row_A": 1.87, "most_displaced_atom_of_the_slab": "Cu, by 0.04 Å", "adatom's_Bader_charge_e": 0.05, "adatom's_Hirshfeld_moment_muB": 0.0, "change_in_the_work_function_eV": -0.26, "atoms_around_the_adatom_A": "Cu 0.00 0.00 0.00; Cu 1.28 -0.23 -1.93; Cu -1.31 -0.24 -1.92; Cu -0.02 1.88 -1.48; Cu -0.01 -2.33 -2.23; Cu 2.50 1.88 -1.50; Cu -2.54 1.88 -1.50; Cu -0.02 0.88 -3.79; Cu 2.51 -2.35 -2.27; Cu -2.54 -2.35 -2.27"}, "saddle on the terrace": {"energy_over_the_terrace_site_eV": 0.093, "nearest_neighbours_A": "1 Cu at 2.28, 1 Cu at 2.32, 1 Cu at 2.60", "distance_beyond_the_edge's_row_A": -3.24, "height_over_the_edge's_row_A": 1.85, "most_displaced_atom_of_the_slab": "Cu, by 0.13 Å", "adatom's_Bader_charge_e": 0.04, "adatom's_Hirshfeld_moment_muB": 0.0, "change_in_the_work_function_eV": -0.25, "adatom's_rough_share_of_the_motion_along_the_path": 0.95, "atoms_around_the_adatom_A": "Cu 0.00 0.00 0.00; Cu -0.50 -0.81 -2.07; Cu 0.84 1.42 -1.63; Cu -1.68 1.31 -1.50; Cu 2.00 -0.73 -1.89; Cu -2.99 -0.75 -1.97; Cu 0.79 -2.89 -2.35; Sb -0.45 3.68 -0.90; Cu 3.32 1.37 -1.59; Cu 0.79 0.35 -3.87; Cu -1.74 -2.90 -2.36"}, "saddle of the descent by a hop": {"energy_over_the_terrace_site_eV": 1.014, "nearest_neighbours_A": "1 Cu at 2.28, 1 Sb at 2.52", "distance_beyond_the_edge's_row_A": 0.88, "height_over_the_edge's_row_A": 1.88, "most_displaced_atom_of_the_slab": "Cu, by 0.11 Å", "adatom's_Bader_charge_e": 0.12, "adatom's_Hirshfeld_moment_muB": 0.0, "change_in_the_work_function_eV": -0.45, "adatom's_rough_share_of_the_motion_along_the_path": 0.98, "atoms_around_the_adatom_A": "Cu 0.00 0.00 0.00; Cu -0.64 -0.57 -2.11; Sb 1.93 -0.41 -1.57; Sb -3.11 -0.42 -1.57; Cu 0.65 -2.69 -2.35; Cu 0.66 0.64 -3.81; Cu -1.88 -2.70 -2.35"}, "saddle of the descent by exchange": {"energy_over_the_terrace_site_eV": 0.317, "nearest_neighbours_A": "1 Cu at 2.33, 1 Cu at 2.36, 1 Cu at 2.37", "distance_beyond_the_edge's_row_A": -1.02, "height_over_the_edge's_row_A": 1.63, "most_displaced_atom_of_the_slab": "Cu, by 0.56 Å", "adatom's_Bader_charge_e": 0.07, "adatom's_Hirshfeld_moment_muB": 0.0, "change_in_the_work_function_eV": -0.23, "adatom's_rough_share_of_the_motion_along_the_path": 0.3, "atoms_around_the_adatom_A": "Cu 0.00 0.00 0.00; Cu -0.01 1.85 -1.42; Cu 1.26 -0.90 -1.78; Cu -1.28 -0.89 -1.78; Sb 2.47 1.34 -1.00; Sb -2.49 1.34 -1.00; Cu -0.01 0.32 -3.63; Cu -0.01 -2.98 -2.15"}, "site at the step's foot": {"energy_over_the_terrace_site_eV": -0.487, "nearest_neighbours_A": "2 Cu at 2.39, 1 Cu at 2.41, 1 Cu at 2.52, 1 Sb at 2.60", "distance_beyond_the_edge's_row_A": 2.23, "height_over_the_edge's_row_A": -0.14, "most_displaced_atom_of_the_slab": "Sb, by 0.20 Å", "adatom's_Bader_charge_e": 0.05, "adatom's_Hirshfeld_moment_muB": 0.0, "change_in_the_work_function_eV": -0.08, "atoms_around_the_adatom_A": "Cu 0.00 0.00 0.00; Cu 0.03 -1.08 -2.13; Cu -1.25 1.10 -1.72; Cu 1.29 1.10 -1.72; Cu -1.20 -2.20 -0.24; Sb 1.33 -2.21 0.31; Cu -2.50 -1.04 -2.03; Cu 2.53 -1.06 -2.01; Cu 0.02 3.18 -1.31; Cu -1.24 -0.02 -3.98; Cu 1.29 -0.02 -3.98; Cu 0.03 2.12 -3.62"}, "saddle along the step's foot": {"energy_over_the_terrace_site_eV": -0.177, "nearest_neighbours_A": "1 Cu at 2.27, 1 Cu at 2.32, 2 Cu at 2.55", "distance_beyond_the_edge's_row_A": 2.12, "height_over_the_edge's_row_A": -0.1, "most_displaced_atom_of_the_slab": "Cu, by 0.22 Å", "adatom's_Bader_charge_e": 0.1, "adatom's_Hirshfeld_moment_muB": 0.0, "change_in_the_work_function_eV": -0.1, "adatom's_rough_share_of_the_motion_along_the_path": 0.92, "atoms_around_the_adatom_A": "Cu 0.00 0.00 0.00; Cu 0.00 1.31 -1.86; Cu 0.00 -2.32 -0.21; Cu -1.25 -0.93 -2.02; Cu 1.25 -0.93 -2.02; Sb 2.51 -2.01 0.15; Sb -2.51 -2.01 0.15; Cu -2.50 1.20 -1.70; Cu 2.50 1.20 -1.70; Cu -1.27 3.33 -1.35; Cu 1.27 3.33 -1.35; Cu 0.00 0.08 -4.00; Cu 0.00 -3.14 -2.51"}, "rearranged structure": {"energy_over_the_terrace_site_eV": -0.728, "nearest_neighbours_A": "1 Cu at 2.44, 1 Cu at 2.45, 1 Cu at 2.48, 2 Cu at 2.49, 1 Cu at 2.50, 1 Cu at 2.54, 1 Sb at 2.61", "distance_beyond_the_edge's_row_A": -0.01, "height_over_the_edge's_row_A": -0.0, "most_displaced_atom_of_the_slab": "Sb, by 2.45 Å, with its neighbours 1 Cu at 2.59, 1 Cu at 2.61, 2 Cu at 2.63, 1 Cu at 2.68 Å", "adatom's_Bader_charge_e": -0.04, "adatom's_Hirshfeld_moment_muB": 0.0, "change_in_the_work_function_eV": 0.03, "atoms_around_the_adatom_A": "Cu 0.00 0.00 0.00; Cu 0.00 -1.01 -2.23; Cu -2.45 -0.01 -0.01; Cu -1.24 -2.12 -0.36; Cu -1.25 1.19 -1.79; Cu 2.49 0.02 0.04; Cu 1.26 -2.13 -0.35; Cu 1.27 1.15 -1.87; Sb 1.20 2.24 0.58; Cu -2.51 -0.99 -2.23; Cu 2.52 -1.01 -2.22; Cu -0.03 3.33 -1.43"}}, "clean_surface": {"work_function_eV": {"r²SCAN+rVV10": 4.75, "PBEsol": 4.72, "RPBE": 4.46}}, "free_atom": {"moment_muB": {"r²SCAN+rVV10": 1.0, "PBEsol": 1.0, "RPBE": 1.0}}, "notes_on_the_results": {"doubts": ["The search met a structure in which the atom has gone beneath the surface, or displaced or reacted with its atoms, and which is 0.24 eV lower in r²SCAN+rVV10. So any barriers are those of a metastable adatom, and the barrier to that structure, which wasn't calculated, may be lower.", "In r²SCAN+rVV10 a path between sites leads down into a rearranged structure, on the corrected potential. It wasn't counted as a hop, so the atom may well sink or react before it hops, and no rates are given."]}, "run_times": ["r²SCAN+rVV10 relaxation of a bulk metal in the DFT code (1 atoms): 8 s on 8 vCPUs (AMD EPYC).", "r²SCAN+rVV10 relaxation of a clean slab (96 atoms): 643 s on 16 vCPUs (AMD EPYC).", "search for sites and paths on the learned potential PET-MAD-S v1.6.0 (97 atoms): 1,230 s on 8 vCPUs (AMD EPYC).", "r²SCAN+rVV10 single points that steer the search in the DFT code, 6 runs (97 atoms): 217 to 452 s each on 16 vCPUs (AMD EPYC, Intel Xeon).", "search for sites and paths on the learned potential PET-MAD-S v1.6.0, corrected to the DFT points so far, 6 runs (97 atoms): 458 to 1,527 s each on 8 vCPUs (AMD EPYC, Intel Xeon).", "r²SCAN+rVV10 points that settle a minimum, and its search for lower states, in the DFT code, 3 runs (97 atoms): 673 to 1,121 s each on 16 vCPUs (AMD EPYC, Intel Xeon).", "r²SCAN+rVV10 points that settle a saddle, and its search for lower states, in the DFT code, 5 runs (97 atoms): 605 to 1,836 s each on 16 vCPUs (AMD EPYC, Intel Xeon).", "r²SCAN+rVV10 single point of a clean slab, with the search for lower states, in the DFT code (96 atoms): 1,421 s on 16 vCPUs (Intel Xeon).", "r²SCAN+rVV10 states of a free atom in the DFT code (1 atoms): 31 s on 8 vCPUs (AMD EPYC).", "r²SCAN+rVV10 single points for the adatom's vibrations in the DFT code, 4 runs (97 atoms): 244 to 541 s each on 16 vCPUs (AMD EPYC, Intel Xeon).", "PBEsol relaxation of a bulk metal in the DFT code (1 atoms): 7 s on 8 vCPUs (AMD EPYC).", "PBEsol relaxation of a clean slab, 2 runs (96 atoms): 41 to 1,540 s each on 16 vCPUs (AMD EPYC, Intel Xeon).", "PBEsol single point of a clean slab, with the search for lower states, in the DFT code (96 atoms): 707 s on 16 vCPUs (Intel Xeon).", "PBEsol states of a free atom in the DFT code (1 atoms): 11 s on 8 vCPUs (AMD EPYC).", "PBEsol points that settle a minimum, and its search for lower states, in the DFT code, 2 runs (97 atoms): 303 to 724 s each on 16 vCPUs (AMD EPYC, Intel Xeon).", "PBEsol points that settle a saddle, and its search for lower states, in the DFT code, 5 runs (97 atoms): 378 to 809 s each on 16 vCPUs (AMD EPYC, Intel Xeon).", "RPBE relaxation of a bulk metal in the DFT code (1 atoms): 6 s on 8 vCPUs (AMD EPYC).", "RPBE relaxation of a clean slab, 2 runs (96 atoms): 43 to 499 s each on 16 vCPUs (AMD EPYC, Intel Xeon).", "RPBE single point of a clean slab, with the search for lower states, in the DFT code (96 atoms): 667 s on 16 vCPUs (Intel Xeon).", "RPBE states of a free atom in the DFT code (1 atoms): 11 s on 8 vCPUs (AMD EPYC).", "RPBE points that settle a minimum, and its search for lower states, in the DFT code, 2 runs (97 atoms): 418 to 602 s each on 16 vCPUs (Intel Xeon).", "RPBE points that settle a saddle, and its search for lower states, in the DFT code, 5 runs (97 atoms): 506 to 767 s each on 16 vCPUs (AMD EPYC, Intel Xeon).", "r²SCAN+rVV10 points that settle a saddle, and its search for lower states, in the DFT code (97 atoms): 55 s on one H100.", "r²SCAN+rVV10 single points for the adatom's vibrations in the DFT code (97 atoms): 31 s on one H100.", "PBEsol points that settle a saddle, and its search for lower states, in the DFT code (97 atoms): 47 s on one H100.", "RPBE points that settle a saddle, and its search for lower states, in the DFT code (97 atoms): 43 s on one H100."]}